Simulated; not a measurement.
{"formula": "TiCuSi", "space_group": "Pnma", "property": "surface energy and work function", "of": {"face": "(0 0 1)", "termination": "Ti, with Si at 0.49 Å beneath it as cut"}, "method": {"name": "r²SCAN on a slab", "program": "dft", "known_error": "In our r²SCAN tests, work functions were 0.2 eV too low on average and up to 0.7 (37 faces of 16 crystals), and five elements' mean surface energies within 21% of measurement; compounds' are untested."}, "notes": ["The surface stress is rough: in our test on one face of a metal, it went from 0.8 to 1.9 N/m with the mesh and the thickness.", "The cut breaks 26.1 Ti–Cu (2.77 to 2.85 Å), 17.4 Ti–Si (2.69 Å), 8.7 Cu–Si (2.35 Å) and 8.7 Ti–Ti (3.22 Å) bonds per nm², for the two new faces together.", "The slab is bare and stoichiometric. A learned potential (PET-OMat) chose its cut and starting positions, from which r²SCAN relaxed it. A reconstruction may have been missed, and no other thickness was tried."], "structure": {"cell": {"a": 6.17, "b": 3.732, "c": 7.082}, "sites": [["Ti", "4c", 0.0174, 0.25, 0.1842], ["Cu", "4c", 0.1559, 0.25, 0.5688], ["Si", "4c", 0.2689, 0.25, 0.885]], "relaxed_in": "r²SCAN", "starting_structure": "a calculated one from the Materials Project", "slab": {"atoms": 24, "thickness_A": 14.2, "surface_cell": {"a": 3.73, "b": 6.17, "gamma": 90.0}}}, "values": {"surface_energy_J_per_m2": 2.35, "work_function_eV": 3.89, "tensile_surface_stress_averaged_over_directions_N_per_m": 3.4, "outer_atoms_move_out_from_slab_middle_A": {"Ti": -0.12}}, "ground_state": {"method": "r²SCAN", "program": "dft", "energy_above_hull_meV_per_atom": 0, "magnetic_order": "none"}, "notes_on_the_results": {"notes": ["Another cut of this face gives 2.19 J/m²."]}, "run_times": {"this_property": ["The learned potential PET-OMat, first guess at the structure, which DFT may not use (12 atoms): 7 s on 4 vCPUs (Intel Xeon).", "The learned potential PET-OMat, screening and relaxations of candidate slabs, 3 runs (at most 112 atoms): from 53 s (1 face) to 3.9 min (13 faces) on 16 vCPUs, summing to 5.9 min.", "r²SCAN relaxation in a fixed cell (60 atoms, 24 k-points, cell with vacuum, 5 steps): 5 s on one H100 GPU.", "r²SCAN single point, 2 runs: 61 s (12 atoms, 1,344 k-points) and 2.9 min (60 atoms, 48 k-points, cell with vacuum) on 4 vCPUs.", "r²SCAN relaxation in a fixed cell, 3 runs (24 atoms, 60 k-points, cell with vacuum): from 19 s to 51 s (both of those: 5 steps) on 16 vCPUs, summing to 95 s.", "r²SCAN single point, 5 runs: from 31 s (24 atoms, 120 k-points, cell with vacuum) to 68 s (24 atoms, 135 k-points, cell with vacuum) on 16 vCPUs (Intel Xeon), summing to 3.4 min.", "Together these used 3.2 vCPU-hours and 5 s of an H100.", "These runs were for 4 cuts of its faces together."]}}